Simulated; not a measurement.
{"formula": "Y3Co2Si2", "space_group": "Pbcm", "property": "magnetic ground state among collinear orders", "method": {"name": "r²SCAN", "program": "dft", "known_error": "On metals of V to Ni other than oxides and halides in our tests, it told rightly whether a magnet has a net moment or is an antiferromagnet in 82 of 96, made strong magnets' net moments 14% too large on average, and gave moments to 13 of 22 that have no magnetic order. Its competing phases and elements may have used any of our builds. Put on one zero, their energies agreed within 0.13 meV per atom in nine of ten, but about one magnetic run in fifty ended in another state."}, "notes": ["The moments are spins alone, and a site's is that within a sphere whose radius is about 0.4 of its atom's shortest bond.", "A label such as Y1 counts that element's sites, in the structure's order.", "r²SCAN puts the magnetic metals Cr, Fe and Co too low in energy beside many of their compounds, so one that has been made can seem unstable, most of all where that element is among its competing phases.", "Plain r²SCAN's moments in the antiferromagnetic metals that we tested were about right where the measured ones are large, but 1 to 2 μB too high where those are about 2 μB or less. Plain r²SCAN also gives moments, small or large, to many metals that have no magnetic order."], "caution": "Some of these results are doubtful; see the notes after them.", "values": {"magnetic_order": "antiferromagnetic", "kind_of_order_is_decided_in_this_method": true, "net_moment_μB_per_formula_unit": 0.0, "site_moments_μB": {"Y1": [0.1, -0.1], "Y2": [0.04, -0.04], "Co": [0.31, -0.31]}, "list_of_orders": [{"order": "the ground state's order (spins opposed in all of the Co–Co pairs at 2.63 Å, all at 4.01 Å and all at 4.59 Å)", "energy_meV_per_magnetic_atom": -4.5}, {"order": "spins opposed in none of the Co–Co pairs at 2.63 Å, all at 4.01 Å and all at 4.59 Å", "energy_meV_per_magnetic_atom": -3.8}, {"order": "spins opposed in all of the Co–Co pairs at 2.63 Å, all at 4.01 Å and none at 4.59 Å", "energy_meV_per_magnetic_atom": -2.9}, {"order": "spins opposed in all of the Co–Co pairs at 2.63 Å, none at 4.01 Å and all at 4.59 Å (0.5 μB on Co)", "energy_meV_per_magnetic_atom": -2.8}, {"order": "parallel spins (0.1 μB on Co)", "energy_meV_per_magnetic_atom": 0}]}, "structure": {"cell": {"a": 5.552, "b": 7.599, "c": 12.525}, "sites": [["Y", "4d", 0.1264, 0.2495, 0.25], ["Y", "8e", 0.3617, 0.6067, 0.602], ["Co", "8e", 0.1363, 0.5254, 0.0851], ["Si", "4c", 0.1001, 0.25, 0], ["Si", "4d", 0.3442, 0.597, 0.25]], "relaxed_in": "r²SCAN", "starting_structure": "a calculated one from the Alexandria database"}, "ground_state": {"method": "r²SCAN", "program": "dft", "energy_above_hull_meV_per_atom": 48}, "notes_on_the_results": {"notes": ["By their coarse meshes of k-points, the list's energies can be several meV off.", "Spins are opposed in all of the Co–Co pairs at 2.64 Å. The spins form (001) layers 2.1 to 4.1 Å apart, two up and two down. DFT often gives a metal weak moments that the real one lacks, so this one's may not be real.", "This is the lowest state found from 39 collinear starts. The list's distances and energies, per Co, are from rougher runs with fewer k-points, on the structure relaxed from parallel spins. With the two compared states relaxed and with the full k-points, this state lies 5.4 meV per Co below parallel spins. The list leaves out further states, from −2.4 up."]}}